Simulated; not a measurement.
{"subject": "Diffusion of one Ni adatom at a B step (with a triangular microfacet) of Hf(0001)", "series": ["Adatoms at a B step (with a triangular microfacet) of Hf(0001), in which the adatom changes", "Ni adatoms at a B step (with a triangular microfacet) of metals' close-packed faces, in which the substrate's metal changes"], "substrate": "The cell has Hf₁₀₈ and one adatom, in 9.48 × 22.45 Å at 90°, and is 26.1 Å high. It was cut from the hcp crystal (a = 3.160 Å in PBEsol, and r²SCAN+rVV10's c/a of 1.577), with close-packed rows along x, and its lowest 54 atoms are held. The slab is the vicinal (1 0 -1 8) face, whose straight steps have no kinks and lie only four or five rows apart. The clean slab was relaxed in each semilocal method, also from one random shake, which found nothing lower by over 0.02 eV. No other reconstruction was tried, whatever the real face does.", "method": {"PBEsol": "Plane-wave PAW in the DFT code, with a cutoff of 420 eV (the middle of a smooth one), 4 × 2 k-points shifted off Γ, Gaussian smearing of 0.15 eV extrapolated to zero, and a dipole correction. Sites and saddles were run without spin, unless a test of each found a lower magnetic state. Each site and saddle is converged to 0.03 eV/Å on DFT's own forces, and each saddle's DFT curvature along its path is negative or nearly zero, unless a doubt says otherwise. Forces had an SCF tolerance of 1e-6 eV an atom, which is looser than the default. Each energy had the default, and the program's search for lower electronic states. In a magnetic slab that search keeps the order of the slab's moments.", "r²SCAN+rVV10": "Converged in the same way at its own lattice constant (+0.8%), with a cutoff of 510 eV. Its points began at PBEsol's, and it had no search of its own for other sites or paths.", "RPBE": "Converged in the same way at its own lattice constant (+2.3%), with a cutoff of 420 eV. Its points began at PBEsol's, and it had no search of its own for other sites or paths.", "search": "The learned potential PET-OMat-S v1.0.0 and then PET-OMAD-S v1.0.0, corrected to this case's 48 PBEsol points, proposed the structures. From 23 unlike places it found 9 sites and traced 7 paths between sites, and 2 exchanges with one surface atom, of which DFT followed the lowest if it came within about 0.6 eV of the hops. Every energy here is DFT's, but which sites a saddle joins, and the stability of each point in other directions, rest on that corrected potential.", "left_out": "The energies have no zero-point or thermal part, and no spin–orbit coupling. The cell is neutral, and the surface has no defects but those named."}, "known_errors": ["Against 5 measured barriers along steps, r²SCAN+rVV10's median error is 35% (0.27 eV), and against 10 measured Ehrlich–Schwoebel barriers it is 0.15 eV (120% of their mean size), with 0.68 eV the worst. PBEsol's are 39% and 136%, and RPBE's 30% and 98%. Always guessing the median measured value would err by 18% and 0.05 eV (44%), so both miss our marks. It was noticed afterwards that one measured descent probably counts from a trap at the step's brink. Counted so, r²SCAN+rVV10's median error falls to 0.10 eV (85%), which still misses. Real steps have kinks, at which descent can be easier. On flat faces, mostly of metals, r²SCAN+rVV10's barriers have a median error of 26% against 87 measurements, which misses our mark of 20%.", "Against 26 measured adsorption energies of metal atoms, nearly all on metals, r²SCAN+rVV10's median error is 26% (0.53 eV; always guessing the measured median gives 15%), and it binds too strongly in 21. That misses our mark of 10%.", "A harder search from other starts, begun on another potential, was made for 7 random cases of this sort (1 slower one had not ended, and may do worse). It changed none of 27 barriers by over 0.03 eV, and 1 more had a value in only one of the searches. Rearranged structures are only met by chance, and it met one over 0.1 eV below the usual search's lowest in none of those cases.", "In 4 random cases at steps, one more layer with a finer k-mesh and more vacuum changed barriers by a mean of 0.02 eV (4% of their mean size) and at most 0.05 eV, and adsorption energies by a mean of 0.01 eV (1% or less of their mean size) and at most 0.01 eV. It changed one case's Ehrlich–Schwoebel barriers by more, from +0.09 to -0.06 eV by a hop, and from -0.07 to -0.16 by exchange. Wider terraces weren't tried. "], "meanings": "An adsorption energy is from the clean slab and the free atom, and is negative where the atom binds. The terrace's hop runs along the step, between the first and second rows behind the edge's own. A barrier for descending counts from the lowest site at the brink, or from the terrace's if the brink has none. An Ehrlich–Schwoebel barrier is the descent's saddle less that of the terrace's hop. In an exchange the adatom takes the place of an atom of the edge, and pushes it out to the step's foot. Exchange on the terrace and along the foot isn't covered, though on some (100) faces it is the terrace's easier move.", "doubts": ["Some of these results are doubtful; see the notes after them."], "energies_eV": {"barrier for hopping on the terrace": {"PBEsol": 0.225, "r²SCAN+rVV10": 0.174, "RPBE": 0.214}, "barrier for hopping along the step's foot": {"PBEsol": 0.107, "r²SCAN+rVV10": 0.165, "RPBE": 0.127}, "barrier for descending by a hop": {"PBEsol": 1.429, "r²SCAN+rVV10": 1.409, "RPBE": 1.278}, "Ehrlich–Schwoebel barrier, by a hop": {"PBEsol": 1.162, "r²SCAN+rVV10": 1.12, "RPBE": 1.014}, "barrier for descending by exchange": {"PBEsol": 0.558, "r²SCAN+rVV10": 0.575, "RPBE": 0.692}, "Ehrlich–Schwoebel barrier, by exchange": {"PBEsol": 0.291, "r²SCAN+rVV10": 0.286, "RPBE": 0.427}, "energy at the step's foot, from the terrace": {"PBEsol": -0.508, "r²SCAN+rVV10": -0.622, "RPBE": -0.366}, "adsorption energy at the step's foot": {"PBEsol": -6.088, "r²SCAN+rVV10": -5.421, "RPBE": -4.921}}, "agreement_between_methods": ["The barrier for hopping along the step's foot spans 0.058 eV among these 3 methods, or 44% of their mean size.", "The adsorption energy at the step's foot spans 1.167 eV among these 3 methods, or 21% of their mean size.", "Of descent by a hop and descent by exchange, descent by exchange is lower in PBEsol, r²SCAN+rVV10 and RPBE.", "They agree on the sign of each energy that more than one of them gives."], "rates_per_second": {"about": "At 25, 100, 250 and 400 °C, for crossing one copy of that saddle from the site that its barrier counts from, by transition-state theory with no tunnelling or recrossing. Every method takes PBEsol's prefactors, which treat the adatom alone, on a held slab, as a quantum harmonic oscillator. The prefactors haven't been checked against measurements, and an error of 0.1 eV in a barrier changes a rate 49-fold at 25 °C and 5.6-fold at 400 °C.", "hopping on the terrace": {"prefactor": "2.9e12, 2.9e12, 2.8e12, 2.8e12 (from vibrations of 3.3, 3.5 and 6.5 THz at the site, and 4.3 and 6.3 THz across the saddle)", "note": "The barrier is under 3 kT from 400 °C in r²SCAN+rVV10. The motion is then no longer by separate hops, and the rate is only a scale.", "PBEsol": "4.5e8, 2.6e9, 1.9e10, 5.9e10", "r²SCAN+rVV10": "3.3e9, 1.3e10, 6.0e10, 1.4e11", "RPBE": "6.9e8, 3.7e9, 2.5e10, 7.1e10", "fastest_over_slowest": "7.3, 4.9, 3.1, 2.4"}, "hopping along the step's foot": {"prefactor": "1.9e12, 1.9e12, 1.9e12, 1.9e12 (from vibrations of 2.7, 3.5 and 5.9 THz at the site, and 5.0 and 5.7 THz across the saddle)", "note": "The barrier is under 3 kT from 250 °C in PBEsol and RPBE, and from 400 °C in r²SCAN+rVV10. The motion is then no longer by separate hops, and the rate is only a scale.", "PBEsol": "2.9e10, 6.8e10, 1.8e11, 3.0e11", "r²SCAN+rVV10": "3.1e9, 1.1e10, 4.9e10, 1.1e11", "RPBE": "1.4e10, 3.7e10, 1.1e11, 2.1e11", "fastest_over_slowest": "9.6, 6.1, 3.6, 2.7"}, "descending by a hop": {"prefactor": "3.5e12, 3.5e12, 3.5e12, 3.5e12 (from vibrations of 3.3, 3.9 and 6.6 THz at the site, and 4.1 and 5.9 THz across the saddle)", "PBEsol": "2.5e-12, 1.7e-7, 5.9e-2, 6.9e1", "r²SCAN+rVV10": "5.3e-12, 3.2e-7, 9.2e-2, 9.8e1", "RPBE": "8.8e-10, 1.9e-5, 1.7e0, 9.3e2", "fastest_over_slowest": "3.6e2, 1.1e2, 28, 14"}, "descending by exchange": {"prefactor": "2.9e12, 2.9e12, 2.8e12, 2.8e12 (assumed to be that for hopping on the terrace, so these rates may be tenfold off or more)", "PBEsol": "1.1e3, 8.3e4, 1.2e7, 1.9e8", "r²SCAN+rVV10": "5.5e2, 4.9e4, 8.2e6, 1.4e8", "RPBE": "5.8e0, 1.3e3, 6.1e5, 1.9e7", "fastest_over_slowest": "1.8e2, 65, 20, 10"}}, "sites_and_saddles_in_PBEsol": {"terrace site": {"nearest_neighbours_A": "1 Hf at 2.48, 2 Hf at 2.50", "distance_beyond_the_edge's_row_A": -3.58, "height_over_the_edge's_row_A": 1.81, "most_displaced_atom_of_the_slab": "Hf, by 0.05 Å", "adatom's_Hirshfeld_moment_muB": 0.0, "change_in_the_work_function_eV": -0.02, "atoms_around_the_adatom_A": "Ni 0.00 0.00 0.00; Hf 0.00 -1.40 -2.05; Hf 1.56 1.30 -1.46; Hf -1.56 1.30 -1.46; Hf -3.14 -1.44 -2.04; Hf 3.14 -1.44 -2.04; Hf 0.00 3.90 -0.97"}, "saddle on the terrace": {"energy_over_the_terrace_site_eV": 0.225, "nearest_neighbours_A": "1 Hf at 2.42, 1 Hf at 2.43, 1 Hf at 2.82", "distance_beyond_the_edge's_row_A": -4.14, "height_over_the_edge's_row_A": 1.78, "most_displaced_atom_of_the_slab": "Hf, by 0.20 Å", "adatom's_Hirshfeld_moment_muB": 0.0, "change_in_the_work_function_eV": -0.02, "adatom's_rough_share_of_the_motion_along_the_path": 0.92, "atoms_around_the_adatom_A": "Ni 0.00 0.00 0.00; Hf -1.04 -0.91 -1.99; Hf 0.61 1.90 -1.38; Hf 2.00 -0.84 -1.80; Hf -2.51 1.79 -1.25; Hf 0.56 0.51 -4.08"}, "site at the brink": {"energy_over_the_terrace_site_eV": -0.042, "nearest_neighbours_A": "1 Hf at 2.46, 2 Hf at 2.48", "distance_beyond_the_edge's_row_A": -0.88, "height_over_the_edge's_row_A": 1.75, "most_displaced_atom_of_the_slab": "Hf, by 0.06 Å", "adatom's_Hirshfeld_moment_muB": 0.0, "change_in_the_work_function_eV": 0.02, "atoms_around_the_adatom_A": "Ni 0.00 0.00 0.00; Hf 0.00 -1.37 -2.04; Hf 1.55 1.26 -1.47; Hf -1.55 1.26 -1.47; Hf 3.16 -1.31 -1.98; Hf -3.16 -1.31 -1.98"}, "saddle of the descent by a hop": {"energy_over_the_terrace_site_eV": 1.387, "nearest_neighbours_A": "2 Hf at 2.40", "distance_beyond_the_edge's_row_A": 1.1, "height_over_the_edge's_row_A": 1.42, "most_displaced_atom_of_the_slab": "Hf, by 0.06 Å", "adatom's_Hirshfeld_moment_muB": 0.0, "change_in_the_work_function_eV": 0.09, "adatom's_rough_share_of_the_motion_along_the_path": 0.91, "atoms_around_the_adatom_A": "Ni 0.00 0.00 0.00; Hf -1.61 -0.73 -1.63; Hf 1.61 -0.73 -1.63; Hf 0.00 0.64 -3.76; Hf 0.00 -3.38 -2.11; Hf -1.58 3.27 -3.08; Hf 1.58 3.27 -3.08"}, "saddle of the descent by exchange": {"energy_over_the_terrace_site_eV": 0.516, "nearest_neighbours_A": "1 Hf at 2.40, 1 Hf at 2.45, 1 Hf at 2.68, 1 Hf at 2.70", "distance_beyond_the_edge's_row_A": -1.14, "height_over_the_edge's_row_A": 1.17, "most_displaced_atom_of_the_slab": "Hf, by 0.81 Å", "adatom's_Hirshfeld_moment_muB": 0.0, "change_in_the_work_function_eV": 0.07, "adatom's_rough_share_of_the_motion_along_the_path": 0.42, "atoms_around_the_adatom_A": "Ni 0.00 0.00 0.00; Hf -0.65 2.16 -0.82; Hf 1.27 -1.52 -1.43; Hf -2.03 -1.19 -1.28; Hf 2.23 1.22 -0.91; Hf -0.37 0.17 -3.30; Hf -3.63 1.44 -0.89"}, "site at the step's foot": {"energy_over_the_terrace_site_eV": -0.508, "nearest_neighbours_A": "1 Hf at 2.38, 2 Hf at 2.69, 2 Hf at 2.76", "distance_beyond_the_edge's_row_A": 2.18, "height_over_the_edge's_row_A": -0.49, "most_displaced_atom_of_the_slab": "Hf, by 0.11 Å", "adatom's_Hirshfeld_moment_muB": 0.0, "change_in_the_work_function_eV": 0.07, "atoms_around_the_adatom_A": "Ni 0.00 0.00 0.00; Hf 0.00 -0.86 -2.22; Hf 1.53 -2.21 0.03; Hf -1.53 -2.21 0.03; Hf -1.54 1.79 -1.44; Hf 1.54 1.79 -1.44; Hf 3.19 -0.86 -2.09; Hf -3.19 -0.86 -2.09"}, "saddle along the step's foot": {"energy_over_the_terrace_site_eV": -0.401, "nearest_neighbours_A": "1 Hf at 2.42, 1 Hf at 2.47, 1 Hf at 2.52", "distance_beyond_the_edge's_row_A": 2.15, "height_over_the_edge's_row_A": -0.57, "most_displaced_atom_of_the_slab": "Hf, by 0.21 Å", "adatom's_Hirshfeld_moment_muB": 0.0, "change_in_the_work_function_eV": 0.05, "adatom's_rough_share_of_the_motion_along_the_path": 0.86, "atoms_around_the_adatom_A": "Ni 0.00 0.00 0.00; Hf 0.99 -0.82 -2.05; Hf -0.58 -2.39 0.19; Hf -0.62 1.94 -1.48; Hf -2.13 -0.80 -1.88; Hf 2.48 1.74 -1.31; Hf 2.51 -2.18 0.08"}}, "clean_surface": {"work_function_eV": {"PBEsol": 4.03, "r²SCAN+rVV10": 4.02, "RPBE": 3.82}, "largest_Hirshfeld_moment_of_an_atom_muB": {"PBEsol": 0.0, "r²SCAN+rVV10": 0.84, "RPBE": 0.0}}, "free_atom": {"moment_muB": {"PBEsol": 2.0, "r²SCAN+rVV10": 2.0, "RPBE": 2.0}}, "notes_on_the_results": {"doubts": ["For the saddle on the terrace, the program warned in r²SCAN+rVV10 that a lower magnetic order may exist.", "For the saddle of the descent by a hop, site at the step's foot and saddle along the step's foot, the program warned in RPBE that it couldn't rule out a lower magnetic state.", "The clean slab is magnetic in r²SCAN+rVV10 (up to 0.84 μB on an atom), but not in PBEsol and RPBE. That magnetism may be an error of the functional, which its values then carry."]}, "run_times": ["r²SCAN+rVV10 relaxation of a bulk metal in the DFT code (2 atoms): 16 s on 8 vCPUs (AMD EPYC).", "r²SCAN+rVV10 relaxation of a clean slab (108 atoms): 656 s on one H100.", "PBEsol relaxation of a bulk metal in the DFT code (2 atoms): 10 s on 8 vCPUs (AMD EPYC).", "PBEsol relaxation of a clean slab, 2 runs (108 atoms): 37 to 56 s each on one H100.", "search for sites and paths on the learned potential PET-OMat-S v1.0.0 (109 atoms): 686 s on 8 vCPUs (AMD EPYC).", "PBEsol single points that steer the search in the DFT code, 11 runs (109 atoms): 22 to 42 s each on one H100.", "search for sites and paths on the learned potential PET-OMAD-S v1.0.0, corrected to the DFT points so far, 4 runs (109 atoms): 192 to 475 s each on 8 vCPUs (AMD EPYC, Intel Xeon).", "PBEsol points that settle a minimum, and its search for lower states, in the DFT code, 6 runs (109 atoms): 64 to 76 s each on one H100.", "PBEsol points that settle a saddle, and its search for lower states, in the DFT code, 4 runs (109 atoms): 73 to 91 s each on one H100.", "PBEsol single point of a clean slab, with the search for lower states, in the DFT code (108 atoms): 53 s on one H100.", "PBEsol states of a free atom in the DFT code (1 atoms): 58 s on 8 vCPUs (AMD EPYC).", "PBEsol single points for the adatom's vibrations in the DFT code, 6 runs (109 atoms): 44 to 50 s each on one H100.", "r²SCAN+rVV10 single point of a clean slab, with the search for lower states, in the DFT code (108 atoms): 219 s on one H100.", "r²SCAN+rVV10 states of a free atom in the DFT code (1 atoms): 150 s on 8 vCPUs (AMD EPYC).", "r²SCAN+rVV10 points that settle a minimum, and its search for lower states, in the DFT code, 3 runs (109 atoms): 315 to 354 s each on one H100.", "r²SCAN+rVV10 points that settle a saddle, and its search for lower states, in the DFT code, 4 runs (109 atoms): 386 to 614 s each on one H100.", "RPBE relaxation of a bulk metal in the DFT code (2 atoms): 22 s on 8 vCPUs (AMD EPYC).", "RPBE relaxation of a clean slab, 2 runs (108 atoms): 85 to 247 s each on one H100.", "RPBE single point of a clean slab, with the search for lower states, in the DFT code (108 atoms): 235 s on one H100.", "RPBE states of a free atom in the DFT code (1 atoms): 18 s on 8 vCPUs (AMD EPYC).", "RPBE points that settle a minimum, and its search for lower states, in the DFT code, 3 runs (109 atoms): 213 to 302 s each on one H100.", "RPBE points that settle a saddle, and its search for lower states, in the DFT code, 4 runs (109 atoms): 234 to 347 s each on one H100."]}